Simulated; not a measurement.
{"formula": "Mg2HgZnSe4", "space_group": "I-42m", "property": "point defect", "of": {"defect": "Li on Zn's site"}, "method": {"name": "HSE06 supercell at one k-point, with the atoms held where r²SCAN+rVV10 left them after a search in PBEsol, and corrected for its size", "program": "VASP 6.6.1, with our DFT code for the band gap and the permittivities, and pydefect 0.10.1 for the correction", "known_error": "Only two deep acceptors' levels were checked, which were 0.06 and 0.13 eV deeper than measured."}, "notes": ["Charges from +1 to −1 were calculated, in a supercell of 48 atoms whose images lie 11.1 Å apart. There, at one mean-value k-point, away from Γ, VASP relaxed nine defect structures with PBEsol, and then, with r²SCAN+rVV10, the best at each charge that the defect held. A relaxation stops, often at its first step in the second functional, once it is predicted to gain under 4 meV more in the first or 8 meV in the second, and that gain is counted. One that runs out of steps may have up to 50 meV left. The size correction (after Kumagai and Oba) uses a static permittivity of 9.8 to 10.1 by axis.", "This Li has no valence electron left to give once the defect's charge is −1, so at +1 the further holes are on the host's atoms. Only the nearest neighbours are listed, so longer bonds may be left out.", "The remaining notes are on the crystal's structure and ground state.", "The gap in r²SCAN+rVV10 is typically 20 to 30% too narrow, by our tests.", "With spin–orbit coupling a gap in r²SCAN+rVV10 is usually too narrow, so it needn't be nearer the real one than the gap without."], "values": {"host_band_gap_eV": 2.13, "stable_charges": [1, -1], "transition_levels": [{"charges": "+1/-1", "above_valence_band_eV": 0.55, "below_conduction_band_eV": 1.58}]}, "structure": {"cell": {"a": 5.936, "c": 11.681}, "sites": [["Mg", "4d", 0, 0.5, 0.25], ["Hg", "2a", 0, 0, 0], ["Zn", "2b", 0, 0, 0.5], ["Se", "8i", 0.2338, 0.2338, 0.3747]], "relaxed_in": "r²SCAN+rVV10", "starting_structure": "a calculated one from the Alexandria database"}, "ground_state": {"method": "r²SCAN+rVV10", "program": "our DFT code", "energy_above_hull_meV_per_atom": 29, "magnetic_order": "none"}, "notes_on_the_results": {"notes": ["VASP then ran HSE06 on three of the defect's structures and on the perfect cell, with the atoms held. Those are the states that were stable in r²SCAN or might become so, and the hybrid hasn't tested any other charge. The valence-band top is the perfect cell's highest level, moved by r²SCAN's step from its k-point to the true top, and the gap of 2.1 eV is HSE06's by our DFT code. These values leave out spin–orbit coupling, which narrows the ground state's gap by 0.11 eV.", "As the Fermi level rises through the gap, the defect's charge goes from +1 to −1. (+1/−1) lies 0.55 eV above the valence-band top and 1.58 eV below the conduction-band bottom. It takes more than one electron at once (negative U), and there the charge 0 lies 0.46 eV higher by a hydrogen-like estimate.", "Counting from the valence-band top, the study from r²SCAN+rVV10's energies, in the same gap, has (+1/−1) at 0.41 eV.", "At a charge of −1, it has 4 Se at 2.49 Å, where Zn had 4 Se at 2.45 Å. At a charge of +1, it has 4 Se at 2.38 to 2.52 Å, where Zn had 4 Se at 2.45 Å, and lies 0.5 Å off the site, and 2 Se atoms have moved 0.8 Å off their sites, and two Se have formed a bond of 2.43 Å."]}, "run_times": {"this_property": ["Our DFT code, r²SCAN single point, 2 runs (8 atoms): 8 s (75 k-points) and 9 s (200 k-points) on 4 vCPUs (Intel Xeon 6975P-C).", "Our DFT code, r²SCAN single point with band energies, 3 runs (8 atoms): from 9 s (75 k-points, bands at 3 k-points) to 15 s (75 k-points, bands at 49 k-points) on 4 vCPUs, summing to 33 s.", "Our DFT code, HSE06 single point (8 atoms, 75 k-points): 30 s on 16 vCPUs (AMD EPYC).", "Our DFT code, r²SCAN DFPT Γ-point phonons, permittivity and Born charges with their ground state (8 atoms, 75 k-points, 7×7×7 k-mesh for the density and further k-points of its own for the field's response): 88 s on 4 vCPUs (AMD EPYC 9R45).", "pydefect, finite-size charge corrections, 13 runs: 2 to 4 s each on 4 vCPUs (AMD EPYC), summing to 33 s.", "Its runs, timed or not, include those on the perfect crystal, and the semilocal search for the defect's structures."]}}